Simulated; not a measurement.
{"material": "amorphous Sn₈₀Hf₂₀ oxide", "family": "amorphous oxide semiconductors", "design": {"base": "Sn", "second": "Hf", "second_percent": 20, "third": null, "third_percent": 0, "fourth": null, "fourth_percent": 0}, "nominal_atomic_percent": {"Hf": 6.67, "O": 66.67, "Sn": 26.67}, "method": "One cell of this glass, which learned potentials quenched from the melt and DFT then relaxed. One cell's values scatter about the glass's. Springs kept the hot anions from pairing. So fast a quench leaves more disorder than a real glass has, and the composition may really crystallise or unmix. VASP then calculated the cells in r²SCAN+rVV10 at one k-point, without spin. A cell counts as relaxed if no force is over 0.15 eV/Å. A learned potential proposes how the ions follow a strain or a field, and directions in which it slides are pinned. That can leave one cell's modulus a fifth too high. The moduli are Voigt's averages, an upper bound. Neighbours are counted within 1.32 times the cation's usual distance to its three nearest anions, and their means are over the cations. The mean bond length averages each kind of bond's median. The formation energy is from the elements' crystals and molecules, whose runs had their own cutoff and k-meshes, with no correction. The electrons' responses are plain r²SCAN's. ε∞ is from our DFT code, by perturbation theory on a 3×3×3 mesh, with the cells as VASP had relaxed them. The ions' part of κ is VASP's, with Born charges from a finite field at one k-point. The spectrum is VASP's, of independent electrons on a 3×3×3 mesh, with the empty bands raised by HSE06's shift. Tauc's line is fitted where α is 30,000 to 200,000 per cm, and no gap is given where it ends well below the cells' lowest transitions. The index is at 633 nm, from our DFT code's ε∞, with that spectrum's dispersion.", "check_against_measurements": {"summary": "Against measurements on dense films and bulk glasses of oxides and oxynitrides, this method's mean error, and its root-mean-square error in a change, were: density 1% low and 5% (45 cases); Young's modulus 18% low and 21% (29 cases); index 1% high and 3% (34 cases); dielectric constant κ 3% low and 37% (76 cases); Tauc gap 13% low and 23% (31 cases, and 1 with no value). Over amorphous materials of all sorts, they were 1% high and 2% for 50 bond lengths, and 1% high and 13% for 53 coordination numbers. No formation energy or thermal conductivity was compared. Those cases had ε∞ from VASP's finite field at one k-point, so the index and κ with our DFT code's ε∞ haven't been compared with measurements.", "properties": {"density": {"bar": "met", "least_change_taken_as_resolved": "12%"}, "Young's modulus": {"bar": "missed, with an error in a change of 21% (23% among films), against a bar of 11% and 64% for predicting no change", "least_change_taken_as_resolved": "26%"}, "refractive index": {"bar": "missed, with an error in a change of 4.1% among films, against a bar of 3.5% and 19% for predicting no change", "least_change_taken_as_resolved": "7%"}, "dielectric constant κ": {"bar": "missed, with an error in a change of 37% (45% among films), against a bar of 15% and 90% for predicting no change", "least_change_taken_as_resolved": "57%"}, "mean bond length": {"bar": "missed, with an error in a change of 2.7% among films, against a bar of 2% and 22% for predicting no change", "least_change_taken_as_resolved": "4%"}, "mean coordination number": {"bar": "missed, with an error in a change of 13% (15% among films), against a bar of 10% and 69% for predicting no change", "least_change_taken_as_resolved": "17%"}}}, "atoms_in_the_cell": {"Hf": 6, "O": 66, "Sn": 27}, "density_g_per_cm3": 6.944, "youngs_modulus_gpa": 136.673, "mean_coordination": 5.788, "mean_bond_length_angstrom": 2.075, "formation_energy_ev_per_atom": -2.093, "static_dielectric_constant": 13.971, "refractive_index": 2.086, "bulk_modulus_gpa": 108.219, "shear_modulus_gpa": 52.994, "electronic_dielectric_constant": 4.184, "hse06_gap_between_levels_at_gamma_ev": 2.85, "failures": [], "structure_from_the_learned_potential": {"cubic_cell_side_angstrom": 10.864, "positions_angstrom": {"Hf": [[8.33, 8.437, 6.105], [6.289, 10.526, 3.428], [10.428, 9.467, 10.643], [3.202, 8.582, 3.487], [6.382, 6.761, 8.65], [10.286, 2.889, 2.021]], "O": [[5.853, 8.036, 10.317], [8.392, 3.405, 9.632], [3.439, 1.899, 4.661], [3.65, 0.076, 9.979], [7.084, 5.886, 4.287], [7.882, 5.415, 7.905], [6.655, 5.939, 1.635], [0.013, 2.077, 8.503], [4.528, 6.195, 7.961], [8.432, 9.23, 10.757], [2.545, 7.83, 9.566], [10.348, 5.928, 3.787], [3.302, 9.461, 6.914], [6.995, 1.409, 8.285], [8.166, 0.428, 3.314], [4.17, 7.525, 5.116], [4.5, 9.961, 4.428], [9.436, 0.152, 9.264], [6.428, 7.498, 6.69], [8.827, 7.234, 2.203], [10.707, 8.394, 8.857], [2.56, 2.661, 8.946], [1.775, 7.035, 6.725], [9.619, 8.779, 4.57], [8.123, 6.386, 10.282], [0.206, 1.103, 2.715], [6.273, 9.025, 1.961], [9.073, 1.678, 1.039], [1.386, 7.848, 3.716], [8.684, 10.186, 7.004], [1.225, 5.853, 1.606], [8.946, 2.282, 6.785], [6.691, 3.289, 1.551], [6.883, 9.318, 4.966], [3.013, 4.987, 10.537], [0.868, 0.045, 10.505], [5.389, 3.434, 7.68], [3.433, 9.172, 1.642], [9.779, 7.029, 6.6], [5.282, 0.548, 1.86], [0.534, 2.753, 0.229], [10.512, 9.435, 1.914], [0.962, 10.287, 7.132], [1.96, 10.537, 4.203], [6.266, 10.81, 10.261], [9.042, 3.386, 3.659], [8.074, 8.096, 8.348], [3.808, 6.573, 2.776], [9.175, 4.565, 1.353], [10.777, 4.481, 6.581], [6.999, 3.455, 5.744], [4.775, 2.549, 10.19], [0.212, 5.467, 9.212], [4.212, 1.238, 6.969], [9.919, 0.826, 5.088], [5.821, 9.938, 7.855], [2.89, 4.401, 7.29], [2.099, 5.365, 4.778], [1.224, 1.807, 6.265], [2.975, 1.741, 1.45], [5.919, 5.034, 9.807], [1.306, 3.359, 2.973], [4.64, 4.652, 5.018], [0.168, 7.607, 0.353], [6.209, 1.399, 4.614], [4.234, 3.998, 2.455]], "Sn": [[3.539, 5.96, 6.195], [5.118, 0.942, 8.794], [2.139, 1.503, 10.489], [1.704, 8.607, 7.976], [8.199, 2.016, 4.866], [2.605, 0.347, 6.056], [5.434, 5.52, 3.273], [1.204, 3.377, 7.533], [9.986, 10.432, 3.544], [1.559, 6.315, 10.449], [4.124, 4.288, 9.049], [10.236, 0.701, 7.08], [4.961, 2.419, 1.315], [7.501, 3.382, 7.739], [7.406, 7.767, 0.838], [5.05, 2.73, 5.707], [2.469, 4.979, 2.844], [9.738, 1.971, 10.109], [5.193, 8.993, 6.152], [2.085, 1.496, 3.26], [10.837, 7.448, 2.378], [9.525, 6.585, 8.621], [8.535, 5.369, 3.103], [7.638, 10.129, 8.874], [7.44, 4.549, 0.191], [4.903, 9.734, 0.444], [0.369, 6.102, 5.573]]}}, "structure_relaxed_by_dft": {"cubic_cell_side_angstrom": 10.844, "positions_angstrom": {"Hf": [[8.306, 8.407, 6.075], [6.266, 10.517, 3.421], [10.402, 9.453, 10.626], [3.164, 8.603, 3.501], [6.371, 6.744, 8.638], [10.295, 2.907, 2.009]], "O": [[5.823, 8.007, 10.3], [8.384, 3.382, 9.617], [3.454, 1.909, 4.637], [3.621, 0.057, 9.945], [7.079, 5.912, 4.291], [7.879, 5.398, 7.889], [6.625, 5.914, 1.632], [0.025, 2.064, 8.472], [4.514, 6.19, 7.965], [8.409, 9.204, 10.739], [2.529, 7.843, 9.597], [10.326, 5.898, 3.776], [3.306, 9.445, 6.929], [6.977, 1.403, 8.27], [8.148, 0.421, 3.308], [4.146, 7.53, 5.107], [4.476, 9.978, 4.444], [9.415, 0.139, 9.245], [6.409, 7.466, 6.67], [8.792, 7.22, 2.212], [10.683, 8.376, 8.838], [2.56, 2.649, 8.912], [1.777, 7.029, 6.736], [9.604, 8.756, 4.544], [8.097, 6.373, 10.259], [0.214, 1.111, 2.715], [6.23, 8.992, 1.967], [9.096, 1.655, 1.045], [1.364, 7.819, 3.738], [8.659, 10.157, 6.976], [1.226, 5.849, 1.611], [8.935, 2.269, 6.776], [6.701, 3.253, 1.548], [6.86, 9.286, 4.938], [2.997, 4.972, 10.512], [0.854, 0.064, 10.469], [5.386, 3.435, 7.66], [3.39, 9.186, 1.652], [9.757, 7.011, 6.58], [5.253, 0.539, 1.852], [0.552, 2.773, 0.22], [10.511, 9.417, 1.907], [0.967, 10.274, 7.128], [1.954, 10.503, 4.195], [6.247, 10.781, 10.254], [9.02, 3.372, 3.641], [8.053, 8.077, 8.323], [3.801, 6.599, 2.766], [9.164, 4.565, 1.343], [10.767, 4.476, 6.537], [7.002, 3.458, 5.723], [4.754, 2.534, 10.177], [0.226, 5.446, 9.171], [4.22, 1.234, 6.954], [9.919, 0.818, 5.081], [5.802, 9.909, 7.852], [2.903, 4.378, 7.258], [2.106, 5.353, 4.773], [1.251, 1.807, 6.22], [2.968, 1.741, 1.452], [5.909, 5.008, 9.785], [1.312, 3.365, 2.971], [4.65, 4.662, 5.011], [0.12, 7.57, 0.349], [6.198, 1.407, 4.598], [4.251, 4.008, 2.449]], "Sn": [[3.536, 5.957, 6.193], [5.103, 0.927, 8.783], [2.141, 1.512, 10.468], [1.709, 8.603, 7.984], [8.196, 2.005, 4.856], [2.623, 0.341, 6.042], [5.422, 5.55, 3.278], [1.205, 3.368, 7.493], [9.972, 10.419, 3.531], [1.543, 6.299, 10.439], [4.112, 4.27, 9.032], [10.21, 0.682, 7.073], [4.956, 2.416, 1.32], [7.493, 3.374, 7.726], [7.38, 7.749, 0.848], [5.046, 2.742, 5.698], [2.48, 4.983, 2.841], [9.741, 1.955, 10.088], [5.187, 8.975, 6.148], [2.085, 1.502, 3.265], [10.8, 7.431, 2.386], [9.509, 6.566, 8.601], [8.514, 5.35, 3.102], [7.618, 10.097, 8.861], [7.43, 4.526, 0.187], [4.87, 9.7, 0.436], [0.382, 6.114, 5.549]]}}, "run_times": ["melt and quench on the learned potential PET-MAD-S 1.6, 6 runs (99 to 102 atoms): 2,344 to 3,957 s each on 16 vCPUs (AMD EPYC, Intel Xeon).", "r²SCAN response to a field in our DFT code, 4 runs (99 to 102 atoms): 30 to 41 s each on one H100."]}